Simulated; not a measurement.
{"formula": "Cd2ClF3", "space_group": "Cmcm", "property": "refractive index and optical absorption", "method": {"name": "r²SCAN by independent particles, moved to HSE06's gap, without excitons, local fields, phonons or spin–orbit coupling", "program": "dft", "known_error": "In our tests on 54 crystals with direct gaps over 1.2 eV, it missed the refractive index measured below the gap by 3% on average, while Abbe numbers were about a quarter too high, and absorption near the edge was often only half the measured."}, "notes": ["The onsets rest on HSE06's gap, which is too narrow in such halides, and leave out excitons, which lower a real edge and so take back part of that error. In our tests on five, that gap lay from 1.5 eV under the measured edge of absorption to 0.3 above it.", "The remaining notes are on the crystal's structure and ground state.", "The gap of a halide in r²SCAN is typically 25 to 35% too narrow, by our tests."], "structure": {"cell": {"a": 7.176, "b": 8.204, "c": 7.032}, "sites": [["Cd", "4a", 0, 0, 0], ["Cd", "4c", 0, 0.4487, 0.25], ["Cl", "4c", 0, 0.7798, 0.25], ["F", "4c", 0, 0.1801, 0.25], ["F", "8e", 0.3113, 0, 0]], "relaxed_in": "r²SCAN", "starting_structure": "a calculated one, made by putting other elements into a structure from the Materials Project or the Crystallography Open Database and relaxing it with the learned potential PET-OMat"}, "values": {"refractive_index_at_long_wavelengths": 1.65, "electronic_permittivity": 2.73, "refractive_index_at_589_nm": 1.67, "refractive_index_at_589_nm_by_polarisation": {"along a": 1.62, "along b": 1.71, "along c": 1.69}, "birefringence_at_long_wavelengths": 0.082, "birefringence_at_589_nm": 0.088, "abbe_number": 44, "onset_of_direct_absorption_at_1_per_μm_eV": 4.95, "onset_above_band_gap_eV": 0.61, "onset_of_direct_absorption_at_10_per_μm_eV": 5.79, "direct_absorption_at_589_nm_per_μm": 0, "efficiency_of_an_ideal_solar_cell_0.5_μm_thick_by_direct_absorption_percent": 0.0}, "ground_state": {"method": "r²SCAN", "program": "dft", "energy_above_hull_meV_per_atom": 56, "magnetic_order": "none"}, "notes_on_the_results": {"notes": ["Every transition is moved up by 1.04 eV, which makes the least direct gap 4.56 eV, as in HSE06. The band gap in HSE06 is 4.34 eV, and without phonons nothing is absorbed between the two.", "The transition across r²SCAN's least direct gap, at Γ, is forbidden or nearly so: its Kane energy 2|p|²/m is under 0.01 eV. The first transition at that point whose mean Kane energy is 1 eV or more lies 0.37 eV higher.", "Direct absorption that is under 1 per μm, but can still matter in a thick piece, begins at the least direct gap of 4.56 eV.", "Some polarisation reaches 1 per μm at 4.92 eV, and at 5.30 eV all of them do, a spread of 0.38 eV. By axis, it is first reached at 4.92 eV along a, 5.30 eV along b and 5.25 eV along c.", "Up to 12 eV, the mean ε₂, smoothed by 0.1 eV, has peaks of 2.2 at 8.3 eV and 2.6 at 10.7 eV."]}, "run_times": {"this_property": ["HSE06 single point (12 atoms, 32 k-points): 10 s on 16 vCPUs (AMD EPYC).", "r²SCAN single point with independent-particle optics (12 atoms, 96 k-points, 48-point k-mesh for the optics, 110 bands, k·p interpolation between the k-points): 28 s on 4 vCPUs (AMD EPYC).", "r²SCAN single point with independent-particle optics (12 atoms, 96 k-points, 1 k-point for the optics, 24 empty bands): 10 s on 4 vCPUs (AMD EPYC).", "Together these used 5.2 vCPU-minutes."]}}